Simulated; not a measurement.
{"formula": "K2S", "space_group": "Fm-3m", "property": "relaxed structure and ground state", "method": {"name": "PBEsol", "program": "VASP 6.6.1", "in_general": "The crystal is relaxed with density functional theory in VASP, a plane-wave PAW code, using PBEsol, a GGA functional, with spin. DFT starts from a learned potential's guess (PET-MAD or PET-OMat) where that lies near the starting structure, and from the starting structure too where the guess goes far. A few collinear magnetic orders are tried wherever a moment survives, and the relaxation keeps the starting symmetry unless such an order lowers it. All this is at 0 K, for perfectly ordered crystals, without zero-point energy, spin–orbit coupling, a Hubbard U or long-range dispersion forces. VASP gives the energies, forces and stresses, and our own optimiser moves the atoms and the cell, with the stress corrected for the finite cutoff."}, "structure": {"cell": {"a": 7.333}, "sites": [["K", "8c", 0.25, 0.25, 0.25], ["S", "4a", 0, 0, 0]], "relaxed_in": "PBEsol", "starting_structure": "a measured one from the Crystallography Open Database", "before_relaxation": {"space_group": "Fm-3m", "cell": {"a": 7.391}, "sites": [["K", "8c", 0.25, 0.25, 0.25], ["S", "4a", 0, 0, 0]]}}, "values": {"volume_Å3_per_atom": 32.86, "density_g_per_cm3": 1.86, "formation_energy_eV_per_atom": -1.081, "band_gap_eV": 2.36, "least_direct_gap_eV": 2.58, "magnetic_order": "none"}, "measured": ["Measured at an unlisted temperature: a = 7.391 Å (Zintl et al., Zeitschrift für Elektrochemie und angewandte physikalische Chemie 40, 588, 1934; COD 1011375). Cells that old were often given in kX units, and so may be 0.2% too short. The relaxed volume is 2.3% smaller."], "notes_on_the_results": {"notes": ["Relaxed K₂S: space group Fm-3m, 3 atoms in the primitive cell, 32.86 Å³ per atom, 1.86 g/cm³", "Neighbours: K has 4 S at 3.18 Å [KS₄ tetrahedron]. S has 8 K at 3.18 Å [SK₈ cube]. The shortest K–K distance is 3.67 Å.", "Formation energy: −1.081 eV per atom, from bcc K (space group Im-3m) and orthorhombic S₈ (space group Fddd).", "Magnetism: no moments survive from a start with parallel spins.", "Band gap (PBEsol): 2.36 eV, indirect, from X to Γ. The least direct gap is 2.58 eV, at Γ."]}, "run_times": {"this_calculation": ["VASP, PBEsol single point, 2 runs (3 atoms): 12 s (4×4×4 k-mesh, spin-polarised, light settings) and 12 s (6×6×6 k-mesh) on 16 vCPUs (AMD EPYC).", "The learned potential PET-OMat, finite-difference Hessian to precondition DFT's relaxation (3 atoms): 14 s on 4 vCPUs (Intel Xeon).", "VASP, PBEsol relaxation (3 atoms, 4×4×4 k-mesh, 3 steps): 19 s on 16 vCPUs (Intel Xeon).", "VASP, PBEsol single point with band energies (3 atoms, 5×5×5 k-mesh, bands at 34 k-points): 19 s on 16 vCPUs (AMD EPYC).", "Together these used 17 vCPU-minutes."]}}